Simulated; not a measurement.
{"formula": "CaCoNpO6", "space_group": "P-31c", "property": "orbital make-up of the electronic states", "method": {"name": "r²SCAN+U (U = 2.3 eV on Co and 1 eV on Np), with Löwdin's projections of the states", "program": "dft", "known_error": "We haven't tested it with a U on an f shell, and without a U another choice of orbitals often changes a share by 10 to 60% of itself, and typically moves a centre by 0.1 eV, or by 0.3 for an early metal's d and 0.7 for a metal's p."}, "notes": ["The DFT code projects the states on free atoms' orbitals, made orthogonal by Löwdin's method, and our own script averages over energy, so counts and shares are approximate.", "A shell's centre is the mean energy of the middle 80% of its filled states, over all its element's atoms, and its marks are the means around their 10% and 90% points. Its count includes its share of the bonds, so a formally empty shell has one too.", "What a shell has below the lowest energy that is counted, as in the 2s bands of N, O and F, is left out, so its count can be short.", "Energies are from the valence-band top, and states are counted down to −12 eV. A shell may have gaps between its marks, so its centre is a mean and needn't be a level. Weight in a distant band can pull a mark far out, and the centre too.", "The U lowers the filled states of the shell that it acts on and raises the empty ones, so these figures depend on its size.", "In reality the 5f states of Np are much changed by spin–orbit coupling and by correlation, which are left out, so their figures are only a rough guide.", "The shares of the highest filled and the lowest empty state are means over any states that are degenerate with them. Those within 0.3 eV can differ, since a flatter band nearby can outweigh that state.", "The rest of the states lies in shells that aren't named, such as most elements' outer s, or in no orbital, as between the atoms. Most metals' empty p shells aren't projected on, so their neighbours' counts and shares take in part of that weight.", "The empty d shell of Ca is projected on for the shares, and not for the counts.", "The d shells of Ca and Np are wide enough to take in part of the neighbours' states, so their weight in the filled states can be too high.", "The remaining notes are on the crystal's structure and ground state.", "With spin–orbit coupling a gap in r²SCAN+U is usually too narrow, so it needn't be nearer the real one than the gap without."], "values": {"filled_shells": {"Co 3d": {"electrons_per_atom": 7.1, "centre_eV": -2.31, "lower_mark_eV": -4.6, "upper_mark_eV": -0.4}, "Np 6d": {"electrons_per_atom": 1.7, "centre_eV": -4.14, "lower_mark_eV": -5.3, "upper_mark_eV": -1.9}, "Np 5f": {"electrons_per_atom": 3.5, "centre_eV": -2.36, "lower_mark_eV": -4.1, "upper_mark_eV": -0.7}, "O 2p": {"electrons_per_atom": 4.7, "centre_eV": -2.82, "lower_mark_eV": -4.8, "upper_mark_eV": -0.7}}, "shares_within_0.3_eV_of_the_valence_band_top_percent": {"O 2p": 57, "Co 3d": 32, "Np 5f": 5, "Ca 3d": 2, "the rest": 4}, "shares_within_0.3_eV_of_the_conduction_band_bottom_percent": {"Np 5f": 97, "O 2p": 2}, "shares_of_the_highest_filled_state_percent": {"O 2p": 59, "Co 3d": 33, "Np 5f": 4, "the rest": 4}, "shares_of_the_lowest_empty_state_percent": {"Np 5f": 99}}, "structure": {"cell": {"a": 5.127, "c": 10.168}, "sites": [["Ca", "2b", 0, 0, 0], ["Co", "2c", "1/3", "2/3", 0.25], ["Np", "2d", "2/3", "1/3", 0.25], ["O", "12i", 0.015, 0.368, 0.1445]], "relaxed_in": "r²SCAN+U (U = 2.3 eV on Co and 1 eV on Np)", "starting_structure": "a calculated one from the Alexandria database"}, "ground_state": {"method": "r²SCAN+U", "program": "dft", "energy_above_hull_meV_per_atom": 112, "magnetic_order": "none"}, "run_times": {"this_property": ["r²SCAN+U single point with density of states, 2 runs (18 atoms, 108 k-points, 1,014-point k-mesh for the density of states): 33 to 47 s each on 16 vCPUs (Intel Xeon).", "Of these, the runs added for the analysis of the shells (methods run: r²SCAN+U) used 8.8 vCPU-minutes.", "Of these, the runs added for the analysis of the band edges (methods run: r²SCAN+U) used 13 vCPU-minutes.", "A calculation may also rest on runs that weren't added for it."]}}